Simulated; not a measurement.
{"material": "amorphous Al₉₄Te₆ oxide", "family": "optical oxide films and glasses", "design": {"base": "Al", "second": "Te", "second_percent": 6, "third": null, "third_percent": 0, "fourth": null, "fourth_percent": 0}, "nominal_atomic_percent": {"Al": 37.15, "O": 60.47, "Te": 2.37}, "method": "One cell of this glass, which learned potentials quenched from the melt and DFT then relaxed. One cell's values scatter about the glass's. Springs kept the hot anions from pairing. So fast a quench leaves more disorder than a real glass has, and the composition may really crystallise or unmix. VASP then calculated the cells in r²SCAN+rVV10 at one k-point, without spin. A cell counts as relaxed if no force is over 0.15 eV/Å. A learned potential proposes how the ions follow a strain or a field, and directions in which it slides are pinned. That can leave one cell's modulus a fifth too high. The moduli are Voigt's averages, an upper bound. Neighbours are counted within 1.32 times the cation's usual distance to its three nearest anions, and their means are over the cations. The mean bond length averages each kind of bond's median. The formation energy is from the elements' crystals and molecules, whose runs had their own cutoff and k-meshes, with no correction. The electrons' responses are plain r²SCAN's. The spectrum is of independent electrons on a finer mesh, with the empty bands raised by HSE06's shift. Tauc's line is fitted where α is 30,000 to 100,000 per cm, and no gap is given where it ends well below the cells' lowest transitions. The index is at 633 nm, from ε∞ in a finite field, with that spectrum's dispersion.", "check_against_measurements": {"summary": "Against measurements on dense films and bulk glasses of oxides and oxynitrides, this method's mean error, and its root-mean-square error in a change, were: density 1% low and 5% (45 cases); Young's modulus 18% low and 21% (29 cases); index 1% high and 3% (34 cases); dielectric constant κ 3% low and 37% (76 cases); Tauc gap 13% low and 23% (31 cases, and 1 with no value). Over amorphous materials of all sorts, they were 1% high and 2% for 50 bond lengths, and 1% high and 13% for 53 coordination numbers. No formation energy or thermal conductivity was compared.", "properties": {"density": {"bar": "met", "least_change_taken_as_resolved": "12%"}, "Young's modulus": {"bar": "missed, with an error in a change of 21% (23% among films), against a bar of 11% and 64% for predicting no change", "least_change_taken_as_resolved": "26%"}, "refractive index": {"bar": "missed, with an error in a change of 4.1% among films, against a bar of 3.5% and 19% for predicting no change", "least_change_taken_as_resolved": "7%"}, "dielectric constant κ": {"bar": "missed, with an error in a change of 37% (45% among films), against a bar of 15% and 90% for predicting no change", "least_change_taken_as_resolved": "57%"}, "Tauc gap": {"bar": "missed, with an error in a change of 23%, against a bar of 9% and 39% for predicting no change", "least_change_taken_as_resolved": "26%"}, "mean bond length": {"bar": "missed, with an error in a change of 2.7% among films, against a bar of 2% and 22% for predicting no change", "least_change_taken_as_resolved": "4%"}, "mean coordination number": {"bar": "missed, with an error in a change of 13% (15% among films), against a bar of 10% and 69% for predicting no change", "least_change_taken_as_resolved": "17%"}}}, "atoms_in_the_cell": {"Al": 38, "O": 61, "Te": 2}, "density_g_per_cm3": 3.463, "youngs_modulus_gpa": 166.299, "mean_coordination": 4.575, "mean_bond_length_angstrom": 1.819, "formation_energy_ev_per_atom": -3.11, "bulk_modulus_gpa": 125.365, "shear_modulus_gpa": 65.016, "failures": [], "structure_from_the_learned_potential": {"cubic_cell_side_angstrom": 10.275, "positions_angstrom": {"Al": [[1.305, 2.895, 9.97], [5.169, 6.938, 1.4], [9.795, 3.814, 3.715], [9.002, 2.86, 1.199], [9.512, 0.538, 3.238], [9.908, 6.033, 1.215], [6.955, 0.501, 0.383], [6.6, 0.861, 3.621], [2.585, 9.072, 7.566], [7.022, 5.134, 0.3], [9.892, 7.059, 4.183], [7.298, 5.515, 3.431], [2.584, 8.009, 5.015], [2.976, 1.707, 2.184], [1.367, 8.585, 2.561], [4.267, 0.554, 5.659], [7.556, 7.983, 9.789], [6.649, 3.526, 5.195], [9.598, 9.883, 0.444], [4.184, 9.548, 2.79], [5.936, 3.336, 8.562], [5.01, 10.117, 8.505], [2.812, 2.95, 7.284], [5.835, 2.763, 1.003], [7.387, 8.479, 2.68], [10.021, 9.448, 5.769], [8.969, 3.593, 8.411], [3.198, 6.057, 6.978], [0.589, 4.531, 6.067], [5.368, 6.629, 5.51], [2.433, 7.16, 10.238], [2.354, 0.066, 0.126], [3.721, 4.717, 9.743], [5.458, 7.152, 8.351], [0.239, 0.993, 8.102], [7.431, 1.301, 6.671], [1.582, 1.694, 4.694], [7.614, 8.341, 6.423]], "O": [[3.655, 6.546, 5.156], [3.605, 6.356, 1.026], [4.137, 3.488, 8.289], [8.277, 9.982, 6.499], [3.245, 0.174, 8.815], [5.041, 0.201, 4.087], [0.855, 8.399, 4.46], [6.673, 3.035, 6.934], [3.245, 9.425, 5.913], [5.065, 5.969, 7.128], [2.94, 1.784, 5.96], [6.256, 5.71, 2.032], [7.231, 1.797, 4.928], [2.352, 3.123, 3.427], [6.398, 9.591, 9.484], [7.887, 8.993, 1.05], [4.349, 2.952, 1.99], [4.961, 3.078, 4.57], [1.988, 7.382, 6.695], [8.947, 1.877, 7.73], [3.291, 6.183, 8.829], [5.558, 0.617, 6.964], [9.54, 2.208, 2.777], [0.071, 0.579, 4.757], [9.195, 7.803, 5.772], [0.443, 3.041, 5.129], [1.882, 1.696, 0.836], [8.608, 1.109, 0.501], [2.13, 8.692, 0.912], [6.005, 1.849, 9.7], [6.144, 5.297, 4.747], [5.989, 6.927, 10.059], [9.866, 4.73, 7.455], [6.36, 1.239, 1.919], [2.43, 0.671, 3.504], [8.375, 6.354, 0.338], [3.03, 8.335, 3.302], [0.814, 9.894, 7.114], [7.444, 4.301, 8.977], [3.835, 0.287, 1.374], [8.074, 4.103, 4.138], [0.738, 6.38, 10.105], [9.284, 8.558, 9.402], [7.935, 9.951, 3.499], [5.597, 8.391, 2.34], [9.749, 4.501, 2.032], [0.057, 9.779, 2.08], [0.333, 7.102, 2.426], [6.304, 8.04, 5.349], [0.11, 5.433, 4.623], [1.424, 2.368, 8.231], [9.858, 3.285, 9.958], [7.395, 3.586, 1.246], [4.389, 8.481, 8.053], [0.591, 0.277, 9.674], [1.708, 8.243, 8.913], [5.367, 4.297, 10.241], [2.284, 4.179, 0.142], [7.192, 7.595, 7.987], [8.194, 7.041, 3.373], [2.302, 4.541, 6.601]], "Te": [[3.916, 4.191, 3.451], [0.136, 7.263, 8.441]]}}, "structure_relaxed_by_dft": {"cubic_cell_side_angstrom": 10.266, "positions_angstrom": {"Al": [[1.293, 2.905, 9.964], [5.155, 6.94, 1.402], [9.793, 3.808, 3.711], [8.993, 2.862, 1.201], [9.513, 0.537, 3.237], [9.905, 6.018, 1.203], [6.949, 0.496, 0.387], [6.603, 0.855, 3.622], [2.584, 9.062, 7.562], [7.009, 5.136, 0.301], [9.888, 7.048, 4.172], [7.294, 5.509, 3.428], [2.577, 7.997, 5.009], [2.961, 1.715, 2.176], [1.373, 8.566, 2.551], [4.263, 0.545, 5.657], [7.556, 7.971, 9.782], [6.648, 3.525, 5.191], [9.589, 9.88, 0.449], [4.171, 9.559, 2.789], [5.924, 3.341, 8.556], [5.003, 10.104, 8.501], [2.808, 2.94, 7.286], [5.83, 2.76, 1.003], [7.385, 8.47, 2.674], [10.014, 9.435, 5.759], [8.949, 3.6, 8.399], [3.184, 6.043, 6.971], [0.59, 4.525, 6.06], [5.356, 6.613, 5.506], [2.422, 7.146, 10.222], [2.346, 0.072, 0.121], [3.712, 4.723, 9.75], [5.465, 7.145, 8.343], [0.233, 0.99, 8.095], [7.421, 1.302, 6.67], [1.589, 1.687, 4.693], [7.609, 8.333, 6.414]], "O": [[3.644, 6.532, 5.151], [3.601, 6.344, 1.012], [4.126, 3.482, 8.292], [8.272, 9.974, 6.494], [3.238, 0.179, 8.799], [5.045, 0.199, 4.09], [0.856, 8.388, 4.446], [6.656, 3.033, 6.929], [3.237, 9.412, 5.909], [5.054, 5.961, 7.128], [2.945, 1.78, 5.959], [6.242, 5.713, 2.037], [7.226, 1.796, 4.925], [2.351, 3.136, 3.415], [6.389, 9.576, 9.481], [7.887, 8.987, 1.045], [4.342, 2.952, 1.988], [4.954, 3.081, 4.544], [1.973, 7.37, 6.687], [8.934, 1.881, 7.728], [3.257, 6.164, 8.815], [5.553, 0.605, 6.958], [9.537, 2.204, 2.776], [0.091, 0.572, 4.751], [9.182, 7.796, 5.752], [0.448, 3.033, 5.123], [1.86, 1.7, 0.836], [8.6, 1.114, 0.513], [2.131, 8.684, 0.903], [6.009, 1.852, 9.693], [6.132, 5.286, 4.74], [5.987, 6.918, 10.053], [9.856, 4.73, 7.444], [6.356, 1.237, 1.922], [2.452, 0.676, 3.503], [8.369, 6.348, 0.337], [3.031, 8.331, 3.297], [0.808, 9.872, 7.116], [7.43, 4.313, 8.965], [3.827, 0.296, 1.361], [8.075, 4.104, 4.146], [0.723, 6.371, 10.067], [9.288, 8.549, 9.399], [7.939, 9.938, 3.496], [5.594, 8.396, 2.333], [9.747, 4.493, 2.027], [0.065, 9.764, 2.079], [0.351, 7.078, 2.414], [6.289, 8.029, 5.352], [0.116, 5.423, 4.616], [1.418, 2.364, 8.23], [9.838, 3.293, 9.945], [7.384, 3.592, 1.254], [4.383, 8.466, 8.057], [0.588, 0.271, 9.661], [1.699, 8.231, 8.901], [5.359, 4.293, 10.236], [2.28, 4.178, 0.164], [7.197, 7.586, 7.982], [8.197, 7.033, 3.36], [2.303, 4.522, 6.587]], "Te": [[3.914, 4.185, 3.432], [0.135, 7.279, 8.428]]}}, "run_times": ["melt and quench on the learned potential PET-MAD-S 1.6 (with VASP's single points, to correct its pressure), 6 runs (99 to 101 atoms): 6,339 to 8,358 s each on 4 vCPUs (AMD EPYC).", "r²SCAN+rVV10 relaxation in VASP, 6 runs (99 to 101 atoms): 328 to 1,816 s each on 16 vCPUs (AMD EPYC).", "r²SCAN response to a field in VASP, 4 runs (99 to 101 atoms): 599 to 910 s each on 16 vCPUs (AMD EPYC).", "r²SCAN+rVV10 force constants in VASP, 4 runs (99 to 101 atoms): 339 to 673 s each on 16 vCPUs (AMD EPYC).", "r²SCAN+rVV10 elastic constants in VASP, 6 runs (99 to 101 atoms): 600 to 800 s each on 16 vCPUs (AMD EPYC).", "HSE06 levels in VASP, 4 runs (99 to 101 atoms): 74 to 117 s each on 16 vCPUs (AMD EPYC, Intel Xeon).", "r²SCAN optical spectrum in VASP, 4 runs (99 to 101 atoms): 341 to 691 s each on 16 vCPUs (AMD EPYC)."]}